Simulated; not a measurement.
{"formula": "FePd4", "space_group": "I4/m", "property": "electric field gradients and quadrupole couplings", "method": {"name": "r²SCAN", "program": "our DFT code", "known_error": "In our tests on 74 crystals, none a known magnet or with a U, 83 quadrupole couplings lay typically 10% from the measured ones, but small ones can be far off, and in four salts with nearly degenerate d orbitals Fe's Mössbauer splittings were mostly 1.6 to 3 times too large."}, "notes": ["The gradients are for atoms at rest. Vzz is the tensor's principal value of largest size. A coupling is the size of eQVzz/h, for the isotope's tabulated quadrupole moment Q (Stone, IAEA, INDC(NDS)-0833, 2021).", "The gradient at Pd is what is left of large parts that cancel. In our repeats of gradients over 0.3 × 10²¹ V/m² that passed our other checks, our DFT code's and VASP's sizes differed by over a quarter at 3 of 36 sites of Pd and 12 of 55 of Pt.", "The gradients are those of the magnetic state, whose order, uneven filling of the orbitals or slight distortion can give a site a gradient or an asymmetry that the structure's symmetry forbids. Where it makes a site's atoms differ, the largest is given. An NQR line leaves out the hyperfine field of that order, which would split it.", "The remaining notes are on the crystal's structure and ground state.", "r²SCAN puts the magnetic metals Cr, Fe and Co too low in energy beside many of their compounds, so one that has been made can seem unstable, most of all where that element is among its competing phases.", "r²SCAN can give a metal moments that are too large, or that the real one lacks, and can choose the wrong order."], "caution": "Some of these results are doubtful; see the notes after them.", "values": {"sites": {"Fe": {"Vzz_1e21_V_per_m2": 0.43, "asymmetry": 0.0}, "Pd": {"Vzz_1e21_V_per_m2": 2.55, "asymmetry": 0.73, "Vzz_axis": "at right angles to c", "isotope": "105Pd", "quadrupole_coupling_size_MHz": 40.7, "highest_NQR_line_MHz": 11.3}}}, "structure": {"cell": {"a": 6.123, "c": 3.874}, "sites": [["Fe", "2a", 0, 0, 0], ["Pd", "8h", 0.2029, 0.3989, 0]], "relaxed_in": "r²SCAN", "starting_structure": "a calculated one, made by putting other elements into a structure from the Materials Project or the Crystallography Open Database and relaxing it with the learned potential PET-OMat"}, "ground_state": {"method": "r²SCAN", "program": "our DFT code", "energy_above_hull_meV_per_atom": 26, "magnetic_order": "ferromagnetic"}, "notes_on_the_results": {"notes": ["By Löwdin's projections, Pd's d orbitals hold 9.36 electrons, and dxy + dx²−y² − (dxz + dyz)/2 − dz² is +0.02, with z along the axis of Vzz. These counts move charge from anions to cations, so they compare only between sites with like neighbours, and to about 0.03 electron. A positive imbalance makes Vzz more positive, but uneven p orbitals, which aren't counted, often outweigh it.", "At Fe, a coarser mesh of k-points may change the gradient by up to a quarter, or by 0.04 × 10²¹ V/m² where it is small."]}, "run_times": {"this_property": ["Our DFT code, r²SCAN single point with electric field gradients, 2 runs (5 atoms, spin-polarised): 29 s (2,592 k-points) and 69 s (5,625 k-points) on 16 vCPUs (AMD EPYC).", "Our DFT code, r²SCAN single point (5 atoms, 1,280 k-points, spin-polarised): 48 s on 4 vCPUs (AMD EPYC).", "Together these used 29 vCPU-minutes."]}}